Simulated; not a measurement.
{"formula": "InTi4S8", "space_group": "F-43m", "property": "magnetic moments under pressure", "method": {"name": "r²SCAN, from cells of slightly less and more volume with the shape and atoms relaxed, at 0 K", "program": "dft", "known_error": "In our tests of r²SCAN on three strongly magnetic metals, the net moment's fall with pressure was within 12% of the measured one in two of them, but three times too small in YFe₂, and in 29 crystals whose d ln m/d ln V was 1 or more, another meta-GGA found no magnetic order in half, and typically differed by a factor of two in the rest."}, "notes": ["The remaining notes are on the crystal's structure and ground state.", "r²SCAN can give a metal moments that are too large, or that the real one lacks, and can choose the wrong order."], "caution": "The crystal's structure or ground state is in some doubt; see the notes after the results.", "structure": {"cell": {"a": 10.185}, "sites": [["In", "4a", 0, 0, 0], ["Ti", "16e", 0.3887, 0.3887, 0.3887], ["S", "16e", 0.1387, 0.1387, 0.1387], ["S", "16e", 0.6223, 0.6223, 0.6223]], "relaxed_in": "r²SCAN", "starting_structure": "a calculated one, made by putting other elements into a structure from the Materials Project or the Crystallography Open Database and relaxing it with the learned potential PET-OMat"}, "values": {"log_moment_slope_with_log_volume": 0.54, "hydrostatic_bulk_modulus_GPa": 66.3}, "ground_state": {"method": "r²SCAN", "program": "dft", "energy_above_hull_meV_per_atom": 2, "magnetic_order": "antiferromagnetic"}, "notes_on_the_results": {"notes": ["With 2% less and more volume (steps of 0.02 in ln V), and the shape and atoms relaxed, in the same magnetic order, the pressure changes by +1.39 and −1.27 GPa, which is a bulk modulus of 66.3 GPa.", "The integral of the spin density's size, which is 0.25 μB per atom, changes by −1.12% when squeezed and by +1.04% when stretched, so d ln m/d ln V is 0.54.", "The remaining notes are on the crystal's structure and ground state.", "The ground state's bands, in r²SCAN, touch or overlap only slightly, and that functional can close a real gap."]}, "run_times": {"this_property": ["r²SCAN relaxation in a fixed cell, 5 runs (26 atoms, 245 k-points, spin-polarised): from 79 s to 2.1 min (both of those: 4 steps) on 16 vCPUs (Intel Xeon), summing to 8.1 min."]}}